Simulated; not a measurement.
{"formula": "CsNH2SO3", "space_group": "Pnma", "property": "band gap under pressure", "method": {"name": "r²SCAN, from cells of slightly less and more volume with the shape and atoms relaxed, at 0 K", "program": "dft", "known_error": "In our tests of r²SCAN on nine mostly stiff crystals without moments, the gap's dE/d ln V was on average 1.0 eV from the measured one and its dE/dP 7 meV per GPa, though a soft crystal's error per GPa can be many times that."}, "notes": ["The remaining notes are on the crystal's structure and ground state.", "A real form can lie above another if it is made at high pressure or temperature. DFT can also misrank two forms, as r²SCAN puts rutile above anatase, and hcp Co above bcc.", "The gap in r²SCAN is typically 20 to 30% too narrow, by our tests."], "caution": "Some of these results are doubtful; see the notes after them.", "values": {"gap_slope_with_pressure_meV_per_GPa": 232, "gap_slope_with_log_volume_eV": -4.09, "least_direct_gap_slope_with_log_volume_eV": -3.78, "hydrostatic_bulk_modulus_GPa": 17.7}, "structure": {"cell": {"a": 8.625, "b": 6.577, "c": 8.49}, "sites": [["Cs", "4c", 0.1231, 0.25, 0.0803], ["N", "4c", 0.5029, 0.25, 1.0007], ["H", "8d", 0.0073, 0.1249, 0.4286], ["S", "4c", 0.1441, 0.25, 0.6334], ["O", "4c", 0.2943, 0.25, 0.5538], ["O", "8d", 0.1169, 0.0636, 0.7233]], "relaxed_in": "r²SCAN", "starting_structure": "a calculated one from the Materials Project"}, "ground_state": {"method": "r²SCAN", "program": "dft", "energy_above_hull_meV_per_atom": 86, "band_gap_eV": 5.97, "magnetic_order": "none"}, "notes_on_the_results": {"notes": ["With 2% less and more volume (steps of 0.02 in ln V), and the shape and atoms relaxed, the pressure changes by +0.38 and −0.33 GPa, which is a bulk modulus of 17.7 GPa. Each 1% of volume changes a by 0.31%, b by 0.24% and c by 0.45%.", "The r²SCAN gap changes by +83 meV when squeezed and by −81 meV when stretched, so dE/d ln V is −4.09 eV and dE/dP is 231.9 meV per GPa.", "The least direct gap changes by +77 meV when squeezed and by −75 meV when stretched, so its dE/d ln V is −3.78 eV and its dE/dP is 214.1 meV per GPa.", "Its elastic constants didn't settle whether the structure is mechanically stable, and these results are for it with its symmetry kept.", "The remaining notes are on the crystal's structure and ground state.", "Another structure of this formula, a measured one (COD 8101552) in space group P2_1/c, lies 26 meV per atom below the crystal."]}, "run_times": {"this_property": ["r²SCAN relaxation in a fixed cell, 6 runs (32 atoms, 72 k-points): from 16 s (2 steps) to 44 s (9 steps) on 16 vCPUs (AMD EPYC), summing to 2.6 min.", "r²SCAN single point with band energies, 3 runs (32 atoms, 24 k-points, bands at 48 k-points): 13 to 16 s each on 16 vCPUs (AMD EPYC), summing to 44 s.", "Together these used 53 vCPU-minutes."]}}